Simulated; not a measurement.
{"formula": "Cs3NaW2O8", "space_group": "P-3m1", "property": "band gap", "method": {"name": "HSE06, without phonons or spin–orbit coupling, but for the values that name the coupling", "program": "dft"}, "notes": ["The change that spin–orbit coupling makes to the gap is from HSE06 made self-consistent with it."], "structure": {"cell": {"a": 6.361, "c": 8.253}, "sites": [["Cs", "1a", 0, 0, 0], ["Cs", "2d", "1/3", "2/3", 0.3302], ["Na", "1b", 0, 0, 0.5], ["W", "2d", "1/3", "2/3", 0.7648], ["O", "2d", "1/3", "2/3", 0.9791], ["O", "6i", 0.1812, 0.8188, 0.6892]], "relaxed_in": "r²SCAN", "starting_structure": "a calculated one from the Alexandria database"}, "values": {"band_gap_eV": 6.59, "gap_type": "indirect", "valence_top_at": "K", "conduction_bottom_at": "Γ", "least_direct_gap_eV": 6.66, "least_direct_gap_at": "Γ", "band_gap_with_spin_orbit_eV": 6.58, "least_direct_gap_with_spin_orbit_eV": 6.65}, "ground_state": {"method": "r²SCAN", "program": "dft", "energy_above_hull_meV_per_atom": 7, "band_gap_eV": 5.71, "band_gap_with_spin_orbit_eV": 5.7, "magnetic_order": "none"}, "notes_on_the_results": {"on_the_method": {"known_error": "In our tests on 35 oxides of early transition metals to which it gave over 4 eV, HSE06's gap was always wider than the measured one, mostly an edge of absorption, by 1.0 eV on average."}}, "run_times": {"this_property": ["HSE06 single point with band energies (14 atoms, 18 k-points, bands at 2 k-points): 20 s on 16 vCPUs (Intel Xeon).", "HSE06 single point (14 atoms, 18 k-points): 4 s on 16 vCPUs (AMD EPYC).", "HSE06+SOC single point (14 atoms, 18 k-points): 28 s on 16 vCPUs (Intel Xeon).", "Together these used 14 vCPU-minutes."]}}